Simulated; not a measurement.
{"formula": "Ca2BiInO6", "space_group": "P2_1/c", "property": "band gap under pressure", "method": {"name": "r²SCAN, from cells of slightly less and more volume with the shape and atoms relaxed, at 0 K", "program": "dft", "known_error": "In our tests of r²SCAN on nine mostly stiff crystals without moments, the gap's dE/d ln V was on average 1.0 eV from the measured one and its dE/dP 7 meV per GPa, though a soft crystal's error per GPa can be many times that."}, "notes": ["The slopes leave out spin–orbit coupling, which can change them.", "The remaining notes are on the crystal's structure and ground state.", "The gap of an oxide of Zn, Cd, In or tetravalent Sn in r²SCAN is often half the real one."], "structure": {"cell": {"a": 5.609, "b": 5.832, "c": 9.799, "beta": 124.58}, "sites": [["Ca", "4e", 0.2692, 0.0585, 0.752], ["Bi", "2a", 0, 0, 0], ["In", "2d", 0.5, 0, 0.5], ["O", "4e", 0.1275, 0.0522, 0.246], ["O", "4e", 0.2544, 0.7022, 0.0651], ["O", "4e", 0.3628, 0.1935, 0.0591]], "relaxed_in": "r²SCAN", "starting_structure": "a calculated one from the Alexandria database"}, "values": {"gap_slope_with_pressure_meV_per_GPa": 38.4, "gap_slope_with_log_volume_eV": -5.33, "least_direct_gap_slope_with_log_volume_eV": -4.93, "hydrostatic_bulk_modulus_GPa": 139}, "ground_state": {"method": "r²SCAN", "program": "dft", "energy_above_hull_meV_per_atom": 0, "band_gap_eV": 1.9, "band_gap_with_spin_orbit_eV": 1.91, "magnetic_order": "none"}, "notes_on_the_results": {"notes": ["With 2% less and more volume (steps of 0.02 in ln V), and the shape and atoms relaxed, the pressure changes by +2.90 and −2.66 GPa, which is a bulk modulus of 139 GPa. Each 1% of volume changes a by 0.35%, b by 0.25% and c by 0.39%, and the angles too.", "The r²SCAN gap changes by +106 meV when squeezed and by −108 meV when stretched, so dE/d ln V is −5.33 eV and dE/dP is 38.4 meV per GPa.", "The least direct gap changes by +100 meV when squeezed and by −97 meV when stretched, so its dE/d ln V is −4.93 eV and its dE/dP is 35.5 meV per GPa."]}, "run_times": {"this_property": ["r²SCAN relaxation in a fixed cell, 7 runs (20 atoms, 150 k-points): from 12 s (1 step) to 26 s (4 steps) on 16 vCPUs (AMD EPYC), summing to 2.3 min.", "r²SCAN single point with band energies, 3 runs (20 atoms, 36 k-points): from 11 s (bands at 61 k-points) to 12 s (bands at 59 k-points) on 16 vCPUs (AMD EPYC), summing to 34 s.", "Together these used 45 vCPU-minutes."]}}